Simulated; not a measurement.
{"defect": "interstitial H", "place": "0.5 Å into the amorphous SiO₂ from interface 4, the lower (001) face of Si under SiO₂", "stack": "HfO₂/SiO₂ on Si(001)", "series": ["interstitial H in a stack of HfO₂/SiO₂ on Si(001), by its depth at interface 3, the second interface of SiO₂ with HfO₂"], "model": "The clean cell has 289 atoms and is 10.9 × 10.9 Å in the plane. It repeats 16 Å of Si, 6 Å of amorphous SiO₂, 10 Å of amorphous HfO₂ and 6 Å of amorphous SiO₂, with no vacuum. The cell is a periodic stack of 16 Å of Si(001), at its own r²SCAN lattice in the plane, and 10 Å of amorphous HfO₂, of about 9.5 g/cm³, with 6 Å of amorphous SiO₂ between them on each side. The channel's two faces have 24 Si–O and 4 Si–H bonds, and 2 Si–Si between their own atoms. The film has just enough oxygen to close every shell. The learned potentials NEP89 and PET-MAD melted the film and cooled it over about 160 ps, with restraints that kept the faces' chosen bonds, the layers and a small dipole, and kept it from crystallising. It was chosen from several such quenches for a clean gap and a weak field in the channel, in r²SCAN. r²SCAN made and undid 24 defects in it, to let it settle, and relaxed its atoms and its period. A real interface has many local structures, and this is only one model.", "method": "Plane-wave PAW DFT in our DFT code, with waves that fade out about a cutoff of 510 eV and end at 561, the one k-point (¼, ¼, ¼) and 0.01 eV of Gaussian smearing. The meta-GGA r²SCAN and the screened hybrid HSE06 each relaxed all the atoms, at a fixed lattice. The learned potential PET-MAD, which knows no charge, relaxed 70 starts near this site and proposed 25 forms. Rough neutral single points, and then the relaxed states' orbitals, suggested which charges could be stable with the Fermi level between about -1.6 and 2.7 eV on HSE06's scale below. No charge past ±4 was tried, nor past ±2 in a cell that differs from the clean one only by an O atom or an added H. r²SCAN relaxed the likeliest forms, and some that were built by rule, with the charge +1, 0 or −1. In each charge that it held, it also relaxed any new form among the lowest two that another learned potential found from those forms and 32 or more distortions. That search had two rounds, whose starts and forms are counted together, repeats included. The second had more and other distortions, and handed up to twice as many forms to r²SCAN. HSE06 relaxed the lowest of them and further starts, with the charge +1, 0 or −1. Each charge's lowest state was then solved again, in every functional, with a free spin and a search for lower electronic states. A charge counts only if it stays at the defect. Its periodic images are removed by this study's own solution of Komsa and Pasquarello's model, with a Gaussian charge and a fitted dipole between layers of calculated permittivity, lined up at the far atoms. As a check, HSE06 relaxed each state again in a cell of twice the area, without that search. A layer's band edges are calculated apart, in the same functional on a k-mesh, and lined up by the potential at its inner atoms. They are the bulk material's, and lack a thin layer's confinement, though a monolayer's are those of the lone sheet. A crystal's have r²SCAN's shift from spin–orbit coupling, which nothing else has, and a glass's lie in the tails of its bands. No energy has vibrations or temperature.", "known_errors": "Against 10 measured levels of dangling bonds at Si and SiC under SiO₂, HSE06 was 0.58 eV off on average (28% of the gap). That failed our check, as it did no better between like cases than predicting no change. On Si its +1/0 levels were on average 0.31 eV too low (28%), and its 0/−1 levels 0.13 eV too high (12%). On SiC those of a C adatom over a second-layer C, which may not be the measured centre, were 2.01 eV too high (62%). Against 46 measured levels of main-group defects in bulk crystals, placed in the middle of such stacks' channels, HSE06 gave a value for 43, and was 0.13 eV off on average (7% of the gap). That missed our marks, but beat predicting no change between like cases. Against 24 measured levels of transition metals placed likewise, HSE06 was 0.18 eV off on average (13% of the gap). That passed our check. Against 9 measured levels in insulators, which are less surely assigned, HSE06 gave a value for 7, and was 0.54 eV off on average (8% of the insulator's calculated gap), mostly too low. That missed our marks, but beat predicting no change between like cases. Against 36 measured valence offsets at insulators, HSE06 was 0.73 eV off on average (36% of their size), mostly too low. That missed our marks, but beat predicting no change between like cases. HSE06's isotropic hyperfine couplings were a median of 22% from 9 measured ones. That missed our marks, but beat predicting no change between like cases. This stack's HSE06 barrier for holes from Si into amorphous SiO₂, as a mean over its interfaces, is 0.61 eV (14%) under the median of 4 laboratories' measurements. This stack's HSE06 barrier for holes from amorphous HfO₂ into amorphous SiO₂, as a mean over its interfaces, is 0.54 eV (53%) under the median of 2 laboratories' measurements. This stack's HSE06 barrier for electrons from the valence edge of Si into amorphous SiO₂, as a mean over its interfaces, is 0.63 eV (15%) under the median of 2 laboratories' measurements. A 4×4 k-mesh moved r²SCAN's formation energies of seven defects by up to 0.03 eV (about 1%) in a stack on Si that is 12 Å wide, and a Si vacancy's by 0.18 eV (about 5%) in one of 11 Å. The search for forms had one round unless the method says two, and it can miss a lower one, above all in a glass. After one round, a harder search put some charge over 0.1 eV lower in r²SCAN in 18 of 70 random defects, by 0.55 eV on average (19% of those formation energies) and up to 1.3. After two, a third round did so in 8 of 50 others, by 0.47 eV on average (23% of those formation energies) and up to 1.0. A state with fewer than two unpaired electrons had our DFT code's light search for lower electronic states, and its standard one lowered none of 180 such states. In 139 defects, VASP's r²SCAN levels on the same structures differed by 0.02 eV on average (0.8% of the first layer's HSE06 gap).", "notes": ["In HSE06's charge 0 the defect's rebonding has left Si9 short of a bond, about 4 Å away and 1.9 Å into the Si from interface 4, the lower (001) face of Si under SiO₂. In charge 0 an unpaired electron is centred there. A carrier on such an atom counts as staying at the defect, but the place given and the model of the images don't follow it there. ", "The defect may have further levels in its own layer's wider gap, since a charge whose orbital lies in the bands of Si can't be kept on it here.", "In charge +1 it lies 1.2 Å into the amorphous SiO₂ from interface 3, the second interface of SiO₂ with HfO₂.", "In charge −1 it lies 2.2 Å into the amorphous SiO₂ from interface 3, the second interface of SiO₂ with HfO₂.", "At a level outside the gap of Si, one of the two charges would in time give its carrier to those bands. It stays at the defect here, since this thin cell's gap is wider or its own atoms hold it."], "conventions": "Edges, levels and orbitals count from each functional's own valence edge of Si, where that layer comes nearest to the defect. A formation energy has the Fermi level there, and exchanges atoms with H₂ molecules. Atoms keep their numbers in the clean stack. The near atoms' places count from the defect's centre, with z across the layers. Each is at its periodic image nearest that, so a bond may cross the cell's edge. An IAO charge is an atom's charge in our DFT code's intrinsic atomic orbitals. A distortion includes any shift of whole layers against each other, which so small a cell can exaggerate.", "band_edges_eV": {"HSE06": {"Si": {"valence": 0.0, "conduction": 1.13}, "amorphous HfO₂": {"valence": -3.22, "conduction": 2.34}, "amorphous SiO₂": {"valence": -3.78, "conduction": 3.69}}, "HISS": {"Si": {"valence": 0.0, "conduction": 1.41}, "amorphous HfO₂": {"valence": -3.63, "conduction": 2.73}, "amorphous SiO₂": {"valence": -4.3, "conduction": 4.24}}, "TASK": {"Si": {"valence": 0.0, "conduction": 1.0}, "amorphous HfO₂": {"valence": -2.97, "conduction": 2.35}, "amorphous SiO₂": {"valence": -3.57, "conduction": 4.93}}, "r²SCAN": {"Si": {"valence": 0.0, "conduction": 0.76}, "amorphous HfO₂": {"valence": -2.72, "conduction": 1.73}, "amorphous SiO₂": {"valence": -3.19, "conduction": 3.17}}, "G₀W₀ from HSE06, in the bulk crystal, on HSE06's scale, with no like correction to the defect's levels": {"known_error": "G₀W₀'s edges aren't shown to be better than the hybrids'. It has no vertex terms or vibrations, its gap of Si is 1.41 eV, or 26% over the 1.12 measured at room temperature, and a start from r²SCAN made seven crystals' gaps 6 to 15% narrower.", "Si": {"valence": -0.55, "conduction": 0.86}}}, "lowest held charges as the Fermi level rises through the gap of Si": {"HSE06": ["+1", "−1"], "HISS": ["+1", "−1"], "TASK": ["+1", "−1"], "r²SCAN": ["+1", "−1"]}, "charge_transition_levels": [{"charges": "+1/0", "eV": {"HSE06": 1.22, "HISS": 1.43, "TASK": 0.75, "r²SCAN": 0.72}, "against Si": {"over the conduction edge": ["HSE06", "HISS"], "in the gap": ["TASK", "r²SCAN"]}, "in_HSE06": {"both_charges_can_be_the_lowest": false, "mass_weighted_distortion_angstrom_root_u": 7.0, "note": "The two charges differ in their bonds, so the distortion and any relaxation energy include that rebonding, which may have a barrier.", "from the edges of Si, eV": {"over_valence": 1.22, "under_conduction": -0.09}, "from the edges of amorphous HfO₂, eV": {"over_valence": 4.43, "under_conduction": 1.12}, "from the edges of amorphous SiO₂, eV": {"over_valence": 5.0, "under_conduction": 2.47}, "at the fixed atoms of charge 0": {"vertical_level_eV": 0.08, "relaxation_energy_eV": 1.13}, "eV in a cell of twice the area": 1.28}}, {"charges": "+1/−1", "eV": {"HSE06": 0.49, "HISS": 0.68, "TASK": 0.13, "r²SCAN": 0.17}, "against Si": {"in the gap": ["HSE06", "HISS", "TASK", "r²SCAN"]}, "in_HSE06": {"both_charges_can_be_the_lowest": true, "mass_weighted_distortion_angstrom_root_u": 11.0, "note": "The two charges differ in their bonds, so the distortion and any relaxation energy include that rebonding, which may have a barrier.", "from the edges of Si, eV": {"over_valence": 0.49, "under_conduction": 0.63}, "from the edges of amorphous HfO₂, eV": {"over_valence": 3.71, "under_conduction": 1.85}, "from the edges of amorphous SiO₂, eV": {"over_valence": 4.27, "under_conduction": 3.2}, "eV in a cell of twice the area": 0.48}}, {"charges": "0/−1", "eV": {"HSE06": -0.23, "HISS": -0.07, "TASK": -0.49, "r²SCAN": -0.39}, "against Si": {"under the valence edge": ["HSE06", "HISS", "TASK", "r²SCAN"]}, "in_HSE06": {"both_charges_can_be_the_lowest": false, "mass_weighted_distortion_angstrom_root_u": 12.2, "note": "The two charges differ in their bonds, so the distortion and any relaxation energy include that rebonding, which may have a barrier.", "from the edges of Si, eV": {"over_valence": -0.23, "under_conduction": 1.36}, "from the edges of amorphous HfO₂, eV": {"over_valence": 2.98, "under_conduction": 2.57}, "from the edges of amorphous SiO₂, eV": {"over_valence": 3.55, "under_conduction": 3.92}, "at the fixed atoms of charge 0": {"vertical_level_eV": 1.06, "relaxation_energy_eV": 1.3}, "eV in a cell of twice the area": -0.32}}], "U = E(q+1) + E(q−1) − 2E(q), in eV, by q": {"0": {"HSE06": -1.45, "HISS": -1.5, "TASK": -1.24, "r²SCAN": -1.11}}, "charge_states": [{"charge": "+1", "formation_energy_eV": {"HSE06": 0.35, "HISS": 0.17, "r²SCAN": 0.7}, "in_HSE06": {"net_spin_moment_mu_B": 0, "atoms": [{"atom": "H290", "bonds_angstrom": {"O210": 0.97}, "iao_charge": 0.39}], "new_bonds_angstrom": {"O210–H290": 0.97}, "largest_move_of_a_host_atom_angstrom": {"within 5 Å": 0.15, "beyond": 0.1}, "included_correction_for_periodic_images_eV": -0.02, "near_atoms_angstrom": {"Si6": [1.71, -0.55, 1.16], "H116": [2.14, -0.17, -0.2], "O117": [-0.72, 2.25, -0.44], "O161": [0.27, -1.3, -2.14], "Si5": [0.05, -2.33, 1.18], "O213": [1.04, 1.14, -2.11], "Si16": [0.83, 1.27, 2.32], "Si257": [-0.09, 2.3, -1.93], "O115": [-0.4, -2.99, -0.27], "Si131": [1.44, -0.32, -2.65], "Si7": [-0.28, 2.86, 1.02], "Si13": [-1.8, -1.34, 2.2], "Si185": [-0.7, -2.55, -1.76], "O112": [-3.09, -0.01, -0.82], "Si2": [-3.43, -0.28, 0.8], "Si21": [-0.55, -0.01, 3.69], "H290": [-1.51, -1.85, -4.05], "O210": [-0.8, -2.06, -4.68]}}, "change of HSE06's formation energy in a cell of twice the area, eV": 0.0, "higher_forms_without_the_electronic_search": {"r²SCAN": [{"eV_higher": 0.07, "net_spin_moment_mu_B": 0, "new_bonds_angstrom": {"O210–H290": 0.99}}, {"eV_higher": 0.46, "net_spin_moment_mu_B": 0, "new_bonds_angstrom": {"O223–H290": 0.99}}, {"eV_higher": 0.57, "net_spin_moment_mu_B": 0, "new_bonds_angstrom": {"O280–H290": 1.02}}, {"eV_higher": 0.61, "net_spin_moment_mu_B": 0, "new_bonds_angstrom": {"Si6–H290": 1.52}, "broken_bonds_angstrom": {"Si6–Si9": 2.74}}, {"eV_higher": 0.78, "net_spin_moment_mu_B": 0, "new_bonds_angstrom": {"O209–H290": 0.98}}, {"eV_higher": 0.95, "net_spin_moment_mu_B": 0, "new_bonds_angstrom": {"O161–H290": 0.98}}]}}, {"charge": "0", "formation_energy_eV": {"HSE06": 1.57, "HISS": 1.61, "r²SCAN": 1.42}, "in_HSE06": {"net_spin_moment_mu_B": 1, "atoms": [{"atom": "H290", "bonds_angstrom": {"Si6": 1.51}, "iao_charge": -0.1}, {"atom": "Si9", "bonds_angstrom": {"Si1": 2.309, "Si22": 2.317, "Si17": 2.331}, "bond_angles_degrees": [101.3, 113.6, 115.8], "iao_charge": -0.13, "iao_charge_in_the_clean_stack": -0.11}, {"atom": "Si6", "bonds_angstrom": {"H116": 1.476, "H290": 1.51, "Si16": 2.332, "Si5": 2.364}, "bond_angles_degrees": [84.1, 89.9, 103.9, 118.0, 119.9, 121.4], "iao_charge": 0.11, "iao_charge_in_the_clean_stack": 0.07}], "new_bonds_angstrom": {"Si6–H290": 1.51}, "broken_bonds_angstrom": {"Si6–Si9": 2.96}, "largest_move_of_a_host_atom_angstrom": {"within 5 Å": 0.59, "beyond": 0.06}, "hirshfeld_spins": {"Si9": 0.41, "Si6": 0.07}, "hyperfine_couplings_MHz": [{"atom": "Si9", "isotope": "Si-29", "isotropic": -230.7, "principal_values": [-347.3, -173.0, -171.9]}, {"atom": "H290", "isotope": "H-1", "isotropic": 129.3, "principal_values": [128.2, 128.8, 130.7]}, {"atom": "Si6", "isotope": "Si-29", "isotropic": -32.1, "principal_values": [-35.7, -34.5, -26.1]}, {"atom": "Si16", "isotope": "Si-29", "isotropic": -20.9, "principal_values": [-33.2, -15.2, -14.3]}], "localised_orbitals": [{"eV": 1.07, "spin": "down", "filling": 0.0, "share_on_the_near_atoms": 0.69, "largest_shares": {"Si9": 0.34}}], "included_correction_for_periodic_images_eV": 0.0, "near_atoms_angstrom": {"H290": [0.0, 0.0, 0.0], "Si6": [1.2, -0.45, 0.81], "H116": [2.32, -0.36, -0.15], "O117": [-0.73, 2.31, -0.46], "O161": [0.27, -1.32, -2.21], "O213": [1.03, 1.13, -2.14], "Si5": [-0.04, -2.44, 1.08], "Si16": [0.82, 1.29, 2.32], "Si257": [-0.09, 2.31, -1.95], "Si7": [-0.29, 2.88, 1.01], "Si131": [1.42, -0.33, -2.71], "O115": [-0.47, -3.04, -0.39], "Si13": [-1.83, -1.38, 2.16], "O112": [-3.12, 0.03, -0.82], "Si185": [-0.76, -2.55, -1.89], "Si2": [-3.44, -0.28, 0.79], "Si21": [-0.57, -0.02, 3.64], "Si9": [3.53, -1.31, 2.4], "Si22": [2.27, -2.79, 3.67], "Si1": [4.96, -2.34, 0.92], "Si17": [5.0, 0.05, 3.6]}}, "change of HSE06's formation energy in a cell of twice the area, eV": 0.07}, {"charge": "−1", "formation_energy_eV": {"HSE06": 1.33, "HISS": 1.54, "r²SCAN": 1.03}, "in_HSE06": {"net_spin_moment_mu_B": 0, "atoms": [{"atom": "H290", "bonds_angstrom": {"Si198": 1.45}, "iao_charge": -0.16}, {"atom": "O145", "bonds_angstrom": {"Hf266": 1.929, "Hf278": 1.991}, "bond_angles_degrees": [101.8], "iao_charge": -0.72, "iao_charge_in_the_clean_stack": -0.86}, {"atom": "Si198", "bonds_angstrom": {"H290": 1.45, "O280": 1.611, "O223": 1.627, "O192": 1.708}, "bond_angles_degrees": [102.2, 102.6, 104.8, 106.8, 113.7, 124.4], "iao_charge": 1.51, "iao_charge_in_the_clean_stack": 1.77}], "new_bonds_angstrom": {"Si198–H290": 1.45}, "broken_bonds_angstrom": {"O145–Si198": 2.49}, "largest_move_of_a_host_atom_angstrom": {"within 5 Å": 0.82, "beyond": 0.33}, "included_correction_for_periodic_images_eV": -0.03, "near_atoms_angstrom": {"Si6": [1.78, -0.57, 1.16], "H116": [2.31, -0.18, -0.15], "O117": [-0.49, 2.25, -0.49], "O161": [0.29, -1.15, -2.06], "Si5": [0.09, -2.33, 1.1], "O213": [1.49, 1.15, -1.92], "Si16": [0.91, 1.26, 2.31], "O115": [-0.34, -2.95, -0.35], "Si257": [0.37, 2.32, -1.89], "Si7": [-0.16, 2.87, 0.98], "Si131": [1.56, -0.32, -2.61], "Si13": [-1.75, -1.34, 2.16], "Si185": [-0.67, -2.44, -1.84], "O112": [-3.12, 0.01, -0.81], "Si2": [-3.41, -0.29, 0.78], "Si21": [-0.5, -0.02, 3.66], "O223": [-0.59, 2.11, -3.13], "H290": [-2.99, 1.92, -3.01], "Si198": [-1.96, 2.14, -4.01], "O280": [-1.62, 1.11, -5.2], "O192": [-2.11, 3.76, -4.53], "O145": [-4.23, 2.26, -5.03], "Hf278": [4.8, 1.56, -5.05], "Hf266": [-4.51, 4.12, -4.62]}}, "change of HSE06's formation energy in a cell of twice the area, eV": -0.02, "higher_forms_without_the_electronic_search": {"r²SCAN": [{"eV_higher": 0.67, "net_spin_moment_mu_B": 0, "new_bonds_angstrom": {"Si222–H290": 1.57, "Hf250–H290": 2.0}, "broken_bonds_angstrom": {"Hf250–O258": 3.49}}, {"eV_higher": 0.97, "net_spin_moment_mu_B": 0, "new_bonds_angstrom": {"Hf126–O267": 2.53, "Si228–H290": 1.48}}, {"eV_higher": 1.01, "net_spin_moment_mu_B": 0, "new_bonds_angstrom": {"Si6–H290": 1.57}, "broken_bonds_angstrom": {"Si6–Si9": 2.68}}, {"eV_higher": 1.21, "net_spin_moment_mu_B": 0, "new_bonds_angstrom": {"O165–Hf274": 2.22, "Si198–Hf204": 2.73, "Hf204–O247": 2.49, "O223–H290": 0.97}, "broken_bonds_angstrom": {"Hf136–O165": 2.99, "O137–Hf204": 3.05, "Si198–O223": 3.35}}, {"eV_higher": 1.72, "net_spin_moment_mu_B": 0, "new_bonds_angstrom": {"Si257–H290": 1.51}}]}}], "agreement_of_the_functionals": {"formation_energies_of_one_sign": "3 of 3"}, "run_times": ["r²SCAN relaxation in our DFT code, 25 runs (289 to 290 atoms): 156 to 1,197 s each on 16 vCPUs (AMD EPYC, Intel Xeon, Intel Xeon 6975P-C, Intel Xeon Platinum 8488C).", "search of the defect's forms with the learned potential PET-MAD, 2 runs (290 atoms): 715 to 905 s each on 16 vCPUs (AMD EPYC).", "r²SCAN single point with a search for lower states in our DFT code, 6 runs (289 to 290 atoms): 184 to 474 s each on 32 vCPUs (AMD EPYC, AMD EPYC 9755).", "r²SCAN rough single points on the proposed forms in our DFT code, 5 runs (290 atoms): 129 to 300 s each on 16 vCPUs (AMD EPYC, Intel Xeon).", "relaxations with a learned potential, and not DFT, 6 runs (290 atoms): 8 to 18 s each on one shared H100.", "HSE06 relaxation in our DFT code, 4 runs (289 to 290 atoms): 481 to 1,222 s each on 32 vCPUs (AMD EPYC).", "HSE06 single point with a search for lower states in our DFT code, 6 runs (289 to 290 atoms): 72 to 100 s each on one H100.", "HISS single point with a search for lower states in our DFT code, 3 runs (290 atoms): 80 to 120 s each on one H100.", "HISS single point with a search for lower states in our DFT code (289 atoms): 100 s on one H200.", "TASK single point with a search for lower states in our DFT code, 3 runs (290 atoms): 21 to 34 s each on one H100.", "TASK single point with a search for lower states in our DFT code (289 atoms): 215 s on 32 vCPUs (AMD EPYC).", "r²SCAN relaxation in our DFT code (289 atoms): 20 s on one H100.", "HSE06 relaxation in our DFT code (578 atoms): 81 s on one H200.", "HSE06 relaxation in our DFT code, 3 runs (579 atoms): 78 to 159 s each on one H100."]}